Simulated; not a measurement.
{"formula": "Ag2CrV2Te6", "space_group": "C2/m", "property": "magnetic ground state among collinear orders", "method": {"name": "r²SCAN+rVV10", "program": "dft", "known_error": "On metals of V to Ni other than oxides and halides in our tests, it told rightly whether a magnet has a net moment or is an antiferromagnet in 82 of 96, made strong magnets' net moments 14% too large on average, and gave moments to 13 of 22 that have no magnetic order. Its competing phases and elements may have used any of our builds. Put on one zero, their energies agreed within 0.13 meV per atom in nine of ten, but about one magnetic run in fifty ended in another state."}, "notes": ["The moments are spins alone, and a site's is that within a sphere whose radius is about 0.4 of its atom's shortest bond.", "A label such as Te1 counts that element's sites, in the structure's order.", "The values with spin–orbit coupling rest on a further run, with no atom moved and the spins started along c. All the others leave it out.", "The polarisation is averaged over about 0.1 eV.", "Moments that are too large can reverse the polarisation's sign, as they do in iron.", "In our tests, without rVV10, r²SCAN made most magnetic metals' net moments too large, a few by over half. A weak moment can be several times too large, and even a large one may not be real."], "caution": "Some of these results are doubtful; see the notes after them.", "structure": {"cell": {"a": 6.785, "b": 11.493, "c": 7.483, "beta": 83.79}, "sites": [["Ag", "4g", 0, 0.1294, 0], ["Cr", "2c", 0, 0, 0.5], ["V", "4h", 0, 0.3494, 0.5], ["Te", "4i", 0.2971, 0, 0.7303], ["Te", "8j", 0.1898, 0.1723, 0.2954]], "relaxed_in": "r²SCAN+rVV10", "starting_structure": "a calculated one from the Alexandria database"}, "values": {"magnetic_order": "ferromagnetic", "kind_of_order_is_decided_in_this_method": false, "net_moment_μB_per_formula_unit": 6.64, "magnetisation_T": 0.27, "site_moments_μB": {"Cr": 3.2, "V": 2.01, "Te1": -0.17, "Te2": -0.14}, "spin_polarisation_at_fermi_level_percent": 57, "with_spin_orbit": {"sizes_of_spin_moments_μB": {"Cr": 3.2, "V": 2.03, "Te": 0.14}, "net_spin_moment_μB_per_formula_unit": 6.81}, "without_it_on_the_same_k_points": {"sizes_of_spin_moments_μB": {"Cr": 3.2, "V": 2.02, "Te": 0.14}, "net_spin_moment_μB_per_formula_unit": 6.76}, "list_of_orders": [{"order": "parallel spins", "energy_meV_per_magnetic_atom": 0}, {"order": "spins opposed in none of the V–V pairs at 3.45 Å, none of the Cr–V pairs at 3.82 Å, none at 4.00 Å and all of the Cr–Cr pairs at 7.48 Å", "energy_meV_per_magnetic_atom": 2.6}, {"order": "Cr opposed to V (spins opposed in none of the V–V pairs at 3.45 Å, all of the Cr–V pairs at 3.82 Å, all at 4.00 Å and none of the Cr–Cr pairs at 7.48 Å)", "energy_meV_per_magnetic_atom": 38}, {"order": "spins opposed in all of the V–V pairs at 3.45 Å, half of the Cr–V pairs at 3.82 Å, none at 4.00 Å and none of the Cr–Cr pairs at 7.48 Å", "energy_meV_per_magnetic_atom": 82}]}, "ground_state": {"method": "r²SCAN+rVV10", "program": "dft", "energy_above_hull_meV_per_atom": 105}, "notes_on_the_results": {"notes": ["By their coarse meshes of k-points, the list's energies can be several meV off.", "The magnetic order is undecided, since the lowest states are too close to rank with confidence. One of them has opposed spins and no net moment, and the values are for another.", "This is the lowest state found from 20 collinear starts. The list's distances and energies, per Cr or V atom, are from rougher runs with fewer k-points, on the structure relaxed from parallel spins. With the two compared states relaxed and with the full k-points, the best other state lies 2.4 meV per Cr or V atom higher. The list leaves out further states, from +40 up."]}}